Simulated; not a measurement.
{"formula": "Y3Mg2C", "space_group": "Cmmm", "property": "Bader charges", "method": {"name": "r²SCAN, with Bader's analysis of the density", "program": "our DFT code", "known_error": "In our tests on over 100 crystals, our DFT code's and VASP's mean charges of an element differed by 0.01 e in the median, and by about 0.3 e at most, in perchlorates, where our DFT code's match a calculation with all the electrons."}, "notes": ["Sites are numbered by element in the order of the structure's list, and are given only where an element's atoms differ by 0.05 e or more.", "A Bader charge is not an oxidation state: in a salt it's usually smaller, and in an alloy it also counts how the atoms share the space.", "Our own script averages the atoms' charges, and gives any maximum of the density on a bond between two like atoms of a non-metal or metalloid to those atoms.", "Electrons between the atoms, as in an electride, count as an atom's unless the density has a maximum there.", "The remaining notes are on the crystal's structure and ground state.", "r²SCAN can give a metal moments that are too large, or that the real one lacks, and can choose the wrong order."], "caution": "Some of these results are doubtful; see the notes after them.", "values": {"mean_charges_e": {"Y": 1.28, "Mg": null, "C": -2.43}, "charges_of_unlike_sites_e": {"Y1": 0.93, "Y2": 1.45}, "mean_basin_volumes_Å3": {"Y": 21.0, "Mg": 29.4, "C": 21.0}, "electrons_outside_the_atoms_per_formula_unit": null}, "structure": {"cell": {"a": 5.099, "b": 16.498, "c": 3.549}, "sites": [["Y", "2a", 0, 0, 0], ["Y", "4j", 0, 0.3965, 0.5], ["Mg", "4i", 0, 0.2024, 0], ["C", "2b", 0.5, 0, 0]], "relaxed_in": "r²SCAN", "starting_structure": "a calculated one from the Alexandria database"}, "ground_state": {"method": "r²SCAN", "program": "our DFT code", "energy_above_hull_meV_per_atom": 45, "magnetic_order": "ferromagnetic"}, "notes_on_the_results": {"notes": ["The density has maxima away from the nuclei, whose 0.57 electrons per formula unit belong to no atom.", "Some are so faint that a small change of the density could remove them. Mg has −0.42 e with them and about −0.70 without, so its charge is not settled.", "The basins leave out 4% of the cell, where the density is under 0.001 electrons per bohr³ or belongs to no atom."]}, "run_times": {"this_property": ["Our DFT code, r²SCAN single point with Bader charges (6 atoms, 560 k-points, spin-polarised): 67 s on 4 vCPUs (AMD EPYC)."]}}